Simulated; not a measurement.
{"formula": "CoSb3", "space_group": "Im-3", "property": "relaxed structure and ground state", "method": {"name": "optB86b-vdW", "program": "VASP 6.6.1", "in_general": "The crystal is relaxed with density functional theory in VASP, a plane-wave PAW code, using optB86b-vdW, a nonlocal van der Waals functional, with spin. DFT starts from a learned potential's guess (PET-MAD or PET-OMat) where that lies near the starting structure, and from the starting structure too where the guess goes far. A few collinear magnetic orders are tried wherever a moment survives, and the relaxation keeps the starting symmetry unless such an order lowers it. All this is at 0 K, for perfectly ordered crystals, without zero-point energy, spin–orbit coupling or a Hubbard U. VASP gives the energies, forces and stresses, and our own optimiser moves the atoms and the cell, with the stress corrected for the finite cutoff."}, "structure": {"cell": {"a": 9.063}, "sites": [["Co", "8c", 0.25, 0.25, 0.25], ["Sb", "24g", 0, 0.1592, 0.3333]], "relaxed_in": "optB86b-vdW", "starting_structure": "a measured one from the Crystallography Open Database", "before_relaxation": {"space_group": "Im-3", "cell": {"a": 9.035}, "sites": [["Co", "8c", 0.25, 0.25, 0.25], ["Sb", "24g", 0, 0.1602, 0.3351]]}}, "values": {"volume_Å3_per_atom": 23.27, "density_g_per_cm3": 7.57, "formation_energy_eV_per_atom": -0.173, "band_gap_eV": 0.17, "least_direct_gap_eV": 0.17, "magnetic_order": "none"}, "measured": ["Measured at an unlisted temperature: a = 9.035 Å (Acta Chemica Scandinavica A 28, 99, 1974; COD 9015513). The relaxed volume is 0.9% larger. In the measured cell, the relaxed fractional coordinates put every atom within 0.02 Å of its measured place."], "notes_on_the_results": {"notes": ["Relaxed CoSb₃: space group Im-3, 16 atoms in the primitive cell, 23.27 Å³ per atom, 7.57 g/cm³", "Neighbours: Co has 6 Sb at 2.53 Å [octahedron, angles 86 to 94°]. Sb has 2 Co at 2.53 Å (128° apart) and 2 Sb at 2.89 and 3.02 Å.", "Formation energy: −0.173 eV per atom, from ferromagnetic hcp Co (space group P6_3/mmc) and rhombohedral Sb (space group R-3m).", "Magnetism: no moments survive from a start with parallel spins.", "Band gap (optB86b-vdW): 0.17 eV, direct, at Γ."]}, "run_times": {"this_calculation": ["VASP, optB86b-vdW single point, 4 runs (16 atoms): from 53 s (3×3×3 k-mesh, light settings) to 2.1 min (3×3×3 k-mesh, spin-polarised, light settings) on 32 vCPUs, summing to 6.4 min.", "The learned potential PET-OMat, finite-difference Hessian to precondition DFT's relaxation (16 atoms): 11 s on 4 vCPUs (AMD EPYC).", "VASP, optB86b-vdW relaxation (16 atoms, 4×4×4 k-mesh, 3 steps): 5.6 min on 32 vCPUs (AMD EPYC).", "VASP, optB86b-vdW single point with band energies (16 atoms, 4×4×4 k-mesh, bands at 42 k-points): 6.2 min on 32 vCPUs (Intel Xeon).", "Together these used 9.7 vCPU-hours."]}}